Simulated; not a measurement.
{"formula": "MoCoAs2", "space_group": "P6_3/mmc", "property": "magnetic ground state among collinear orders", "method": {"name": "r²SCAN", "program": "dft", "known_error": "On metals of V to Ni other than oxides and halides in our tests, it told rightly whether a magnet has a net moment or is an antiferromagnet in 82 of 96, made strong magnets' net moments 14% too large on average, and gave moments to 13 of 22 that have no magnetic order. Its competing phases and elements may have used any of our builds. Put on one zero, their energies agreed within 0.13 meV per atom in nine of ten, but about one magnetic run in fifty ended in another state."}, "notes": ["The moments are spins alone, and a site's is that within a sphere whose radius is about 0.4 of its atom's shortest bond.", "r²SCAN puts the magnetic metals Cr, Fe and Co too low in energy beside many of their compounds, so one that has been made can seem unstable, most of all where that element is among its competing phases.", "Plain r²SCAN's moments in the antiferromagnetic metals that we tested were about right where the measured ones are large, but 1 to 2 μB too high where those are about 2 μB or less. Plain r²SCAN also gives moments, small or large, to many metals that have no magnetic order."], "caution": "Some of these results are doubtful; see the notes after them.", "values": {"magnetic_order": "antiferromagnetic", "kind_of_order_is_decided_in_this_method": true, "net_moment_μB_per_formula_unit": 0.0, "site_moments_μB": {"Co": [0.39, -0.39]}, "list_of_orders": [{"order": "the ground state's order (spins opposed in 2/3 of the Co–Co pairs at 3.44 Å and all at 5.77 Å)", "energy_meV_per_magnetic_atom": -3.6}, {"order": "spins opposed in 2/3 of the Co–Co pairs at 3.44 Å and half at 5.77 Å (0.2 μB on Co)", "energy_meV_per_magnetic_atom": -0.9}, {"order": "no moments", "energy_meV_per_magnetic_atom": 0}]}, "structure": {"cell": {"a": 3.445, "c": 11.556}, "sites": [["Mo", "2b", 0, 0, 0.25], ["Co", "2a", 0, 0, 0], ["As", "4f", "1/3", "2/3", 0.1099]], "relaxed_in": "r²SCAN", "starting_structure": "a calculated one from the Alexandria database"}, "ground_state": {"method": "r²SCAN", "program": "dft", "energy_above_hull_meV_per_atom": 11}, "notes_on_the_results": {"notes": ["By their coarse meshes of k-points, the list's energies can be several meV off.", "Spins are opposed in 2/3 of the Co–Co pairs at 3.44 Å. The spins form alternating (102) layers, 2.7 Å apart. DFT often gives a metal weak moments that the real one lacks, so this one's may not be real.", "This is the lowest state found from eight collinear starts. The list's distances and energies, per Co, are from rougher runs with fewer k-points, on the structure relaxed from parallel spins. With the two compared states relaxed and with the full k-points, this state lies 4.2 meV per Co below the state without moments."]}}